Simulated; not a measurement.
{"formula": "Co2PdPt4Cu", "space_group": "P4mm", "property": "magnetic ground state among collinear orders", "method": {"name": "r²SCAN", "program": "dft", "known_error": "On metals of V to Ni other than oxides and halides in our tests, it told rightly whether a magnet has a net moment or is an antiferromagnet in 82 of 96, made strong magnets' net moments 14% too large on average, and gave moments to 13 of 22 that have no magnetic order. Its competing phases and elements may have used any of our builds. Put on one zero, their energies agreed within 0.13 meV per atom in nine of ten, but about one magnetic run in fifty ended in another state."}, "notes": ["The moments are spins alone, and a site's is that within a sphere whose radius is about 0.4 of its atom's shortest bond.", "A label such as Co1 counts that element's sites, in the structure's order.", "The values with spin–orbit coupling rest on a further run, with no atom moved and the spins started along c. All the others leave it out.", "Moments that are too large can reverse the polarisation's sign, as they do in iron.", "r²SCAN puts the magnetic metals Cr, Fe and Co too low in energy beside many of their compounds, so one that has been made can seem unstable, most of all where that element is among its competing phases.", "In our tests r²SCAN made most magnetic metals' net moments too large, a few by over half. A weak moment can be several times too large, and even a large one may not be real."], "caution": "Some of these results are doubtful; see the notes after them.", "structure": {"cell": {"a": 2.711, "c": 15.037}, "sites": [["Co", "1a", 0, 0, 0], ["Co", "1a", 0, 0, 0.2458], ["Pd", "1a", 0, 0, 0.5017], ["Pt", "1b", 0.5, 0.5, 0.1228], ["Pt", "1b", 0.5, 0.5, 0.3639], ["Pt", "1b", 0.5, 0.5, 0.6378], ["Pt", "1b", 0.5, 0.5, 0.8813], ["Cu", "1a", 0, 0, 0.758]], "relaxed_in": "r²SCAN", "starting_structure": "a calculated one, made by putting other elements into a structure from the Materials Project or the Crystallography Open Database and relaxing it with the learned potential PET-OMat"}, "values": {"magnetic_order": "ferromagnetic", "kind_of_order_is_decided_in_this_method": false, "net_moment_μB_per_formula_unit": 5.58, "magnetisation_T": 0.59, "site_moments_μB": {"Co1": 2.24, "Co2": 2.25, "Pd": 0.17, "Pt1": 0.41, "Pt2": 0.37, "Pt3": 0.11, "Pt4": 0.29, "Cu": 0.05}, "spin_polarisation_at_fermi_level_percent": -49, "with_spin_orbit": {"sizes_of_spin_moments_μB": {"Co": 2.22, "Pd": 0.15, "Pt": {"from": 0.09, "to": 0.41}}, "net_spin_moment_μB_per_formula_unit": 5.5}, "without_it_on_the_same_k_points": {"sizes_of_spin_moments_μB": {"Co": 2.24, "Pd": 0.17, "Pt": {"from": 0.09, "to": 0.41}}, "net_spin_moment_μB_per_formula_unit": 5.56}, "list_of_orders": [{"order": "parallel spins", "energy_meV_per_magnetic_atom": 0}, {"order": "spins opposed in none of the Co1–Co1 pairs at 2.71 Å, none of the Co2–Co2 pairs at 2.71 Å, none of the Co1–Co2 pairs at 3.71 Å and all at 11.36 Å", "energy_meV_per_magnetic_atom": 4.1}, {"order": "spins opposed in none of the Co1–Co1 pairs at 2.71 Å, none of the Co2–Co2 pairs at 2.71 Å, all of the Co1–Co2 pairs at 3.71 Å and all at 11.36 Å", "energy_meV_per_magnetic_atom": 13.1}, {"order": "spins opposed in all of the Co1–Co1 pairs at 2.71 Å, none of the Co2–Co2 pairs at 2.71 Å, half of the Co1–Co2 pairs at 3.71 Å and half at 11.36 Å", "energy_meV_per_magnetic_atom": 89}]}, "ground_state": {"method": "r²SCAN", "program": "dft", "energy_above_hull_meV_per_atom": 19}, "notes_on_the_results": {"notes": ["By their coarse meshes of k-points, the list's energies can be several meV off.", "The polarisation is averaged over about 0.1 eV, and is negative since it favours the minority spin.", "The magnetic order is undecided, since the lowest states are too close to rank with confidence. One of them has opposed spins and no net moment, and the values are for another.", "This is the lowest state found from 18 collinear starts. The list's distances and energies, per Co, are from rougher runs with fewer k-points, on the structure relaxed from parallel spins. With the two compared states relaxed and with the full k-points, the best other state lies 3.5 meV per Co higher. The list leaves out further states, from +13.4 up."]}}